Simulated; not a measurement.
{"formula": "BaRuVO6", "space_group": "P312", "property": "relaxed structure and formation energy", "method": {"name": "r²SCAN", "program": "dft", "known_error": "On oxides and halides in our tests, it missed measured formation enthalpies by 0.07 eV per atom and volumes by 1% on average. Its competing phases and elements may have used any of our builds. Put on one zero, their energies agreed within 0.13 meV per atom in nine of ten, but about one magnetic run in fifty ended in another state."}, "notes": ["A learned potential took the relaxation's first steps, and DFT finished it. No distortion of lower symmetry was looked for, except any that an order of spins or orbitals brings, so the crystal may be unstable against one.", "The hull is built from a list of measured and predicted phases of these elements, in the same method. Most of those were relaxed by a learned potential and then loosely by DFT, which in a few left the potential's cell as it was.", "In our tests the cohesive energies of 22 transition metals missed by 0.4 eV per atom on average, and a compound carries its elements' errors in proportion.", "The formation energy is relative to bcc Ba, hcp Ru, bcc V and O₂ molecules.", "Our list of phases has no other structure of this formula, so none was compared.", "Its gap is called direct or indirect in the zone of the magnetic cell, which is twice as large as the crystal's primitive cell and folds its bands.", "The calculation leaves out spin–orbit coupling, which is strong on Ru, and can change or remove the moments, and with them the order and any gap.", "r²SCAN can choose the wrong magnetic order, or give one to a crystal that really has none."], "caution": "Some of these results are doubtful; see the notes after them.", "values": {"formation_energy_eV_per_atom": -2.182, "energy_above_hull_meV_per_atom": 83, "cohesive_energy_eV_per_atom": 5.52, "band_gap_eV": 1.07, "gap_is_direct": false, "least_direct_gap_eV": 1.09, "density_g_per_cm3": 4.94, "volume_Å3_per_atom": 14.39, "magnetic_order": "antiferromagnetic", "kind_of_order_is_decided_in_this_method": true, "net_moment_μB_per_formula_unit": 0.0, "dimensions_of_bonding": 3, "is_polar": false, "nearest_neighbours_Å": {"V–O": 1.88, "Ru–O": 1.94, "Ba–O": 2.68}, "neighbours": {"Ba": "6 O at 2.68 Å [BaO₆ octahedron, angles 81 to 100°; 6 more O at 3.59 Å]", "Ru": "6 O at 1.94 Å [RuO₆ octahedron, angles 77 to 101°]", "V": "6 O at 1.88 Å [VO₆ octahedron, angles 80 to 101°]", "O": "1 V at 1.88 Å, 1 Ru at 1.94 Å (V–O–Ru 102°) and 1 Ba at 2.68 Å"}, "shortest_distances_of_other_pairs_Å": {"Ru–V": 2.96}, "lowest_mixture_of_other_formulas": [{"formula": "Ba2V2O7", "space_group": "P-1", "share_of_atoms": 0.611, "formation_energy_eV_per_atom": -3.049, "structure_is_from": "the Materials Project"}, {"formula": "Ru2O5", "space_group": "C2/c", "share_of_atoms": 0.389, "formation_energy_eV_per_atom": -1.031, "structure_is_from": "Alexandria"}], "energy_above_that_mixture_meV_per_atom": 83}, "structure": {"cell": {"a": 5.124, "c": 5.697}, "sites": [["Ba", "1a", 0, 0, 0], ["Ru", "1d", "1/3", "2/3", 0.5], ["V", "1f", "2/3", "1/3", 0.5], ["O", "6l", 0.3969, 0.009, 0.312]], "relaxed_in": "r²SCAN", "before_relaxation": {"source": "a calculated one from the Alexandria database", "space_group": "P312", "cell": {"a": 5.205, "c": 5.766}, "sites": [["Ba", "1a", 0, 0, 0], ["Ru", "1d", "1/3", "2/3", 0.5], ["V", "1f", "2/3", "1/3", 0.5], ["O", "6l", 0.3946, 0.0083, 0.3116]]}}, "notes_on_the_results": {"notes": ["Through its 6 O, Ba shares corners with 6 Ru and 6 V. Through its 6 O, Ru shares edges with 3 V, and corners with 6 Ba. Through its 6 O, V shares edges with 3 Ru, and corners with 6 Ba.", "A non-collinear magnetic order, of which none was calculated, is likely to be lower.", "Without a U, the gap in r²SCAN of a compound with moments on an open d shell can be several times too narrow."]}, "run_times": {"relaxation_and_ground_state": ["The learned potential PET-OMat, first guess at the structure, which DFT may not use (9 atoms): 11 s on 4 vCPUs (AMD EPYC).", "r²SCAN single point, 8 runs: from 7 s (9 atoms, 150 k-points, light settings) to 28 s (9 atoms, 8×8×8 k-mesh, spin-polarised) on 4 vCPUs (AMD EPYC), summing to 1.9 min.", "r²SCAN single point, 3 runs (18 atoms, spin-polarised): from 12 s (90 k-points, light settings) to 19 s (150 k-points) on 16 vCPUs (AMD EPYC), summing to 44 s.", "r²SCAN relaxation, 2 runs (spin-polarised): 11 s (9 atoms, 150 k-points, 5 steps) and 14 s (18 atoms, 36 k-points, 6 steps) on 16 vCPUs (AMD EPYC).", "r²SCAN single point with band energies, 3 runs (18 atoms, 150 k-points, spin-polarised): from 33 s (bands at 64 k-points) to 35 s (bands at 60 k-points) on 16 vCPUs (AMD EPYC), summing to 1.7 min.", "Together these used 54 vCPU-minutes."]}}